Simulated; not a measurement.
{"formula": "HfC", "space_group": "Fm-3m", "property": "the elastic constants, and the bulk, shear and Young's moduli", "method": {"name": "small strains, starting from the crystal as relaxed in BLYP", "program": "our DFT code", "run_in": "BLYP", "as_run": ["Our DFT code strained the relaxed crystal, in BLYP."], "in_general": "The cell is strained slightly along each independent direction, its atoms are relaxed, and the elastic constants are read from the stresses, in the ground state's own method and magnetic order. The moduli are Hill's means for a dense polycrystal at 0 K. They say how a perfect crystal gives at first, and nothing of when it yields or breaks. Our DFT code, VASP or ABINIT gives the forces and stresses, and our own scripts fit the constants to them. Outside our DFT code they also relax the atoms, and they correct VASP's stress for its cutoff."}, "notes": ["Our DFT code strained the relaxed crystal, in BLYP."], "values": {"bulk_modulus_in_GPa": 220, "shear_modulus_in_GPa": 170, "Young's_modulus_in_GPa": 406}, "structure": {"cell": {"a": 4.7}, "sites": [["Hf", "4a", 0, 0, 0], ["C", "4b", 0.5, 0.5, 0.5]], "relaxed_in": "BLYP", "starting_structure": "a calculated one from the Materials Project"}, "notes_on_the_results": {"notes": ["Elastic constants in GPa (atoms relaxed under strains of about 2%): C₁₁ = 451, C₁₂ = 105, C₄₄ = 169.", "A polycrystal, by Hill's mean: bulk modulus 220 GPa, shear modulus 170 GPa, Young's modulus 406 GPa, Poisson's ratio 0.19."]}, "run_times": {"this_calculation": ["Our DFT code, BLYP relaxation in a fixed cell for the elastic constants, 2 runs (2 atoms, 25×25×25 k-mesh, 1 step): 4 to 5 s each on 16 vCPUs (AMD EPYC)."]}}